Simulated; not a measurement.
{"formula": "MgCo4O8", "space_group": "C2", "property": "magnetic ordering temperature, exchange couplings and magnons", "method": {"name": "r²SCAN+U (U = 2.3 eV on Co) fit to collinear orders' energies, with a classical Monte Carlo", "program": "The DFT code and UppASD 6.0.2", "known_error": "On oxides and fluorides with a U it was mostly too low, and came within a quarter of the measured ordering temperature for 7 of 9 in our first test but only 1 of 11 in a second, where it gave 0.1 to 2 times the measured one, and it was far too high for a ferromagnetic iodide."}, "notes": ["The couplings are from the energies of collinear orders, with the relaxed crystal held. 25 runs were made, in cells of up to 52 atoms. The k-meshes have 16 to 36 points.", "The magnons are from linear spin-wave theory without anisotropy.", "The Curie–Weiss temperature is much rougher than an ordering temperature, and can have the wrong sign where couplings compete.", "A coupling's neighbours are the number of such pairs that an atom of its first site has, on average.", "With the same couplings, quantum spins S would have mean-field and Curie–Weiss temperatures (S + 1)/S times as large as these classical ones.", "With a U the couplings and magnons may still be too strong. Classical spins order too low, which can hide that in the temperature.", "An element's sites are numbered as they come in the structure.", "The remaining notes are on the crystal's structure and ground state.", "In our tests on oxides, the gap in r²SCAN with a U missed measured ones by 0.5 eV on average, and was about as often too wide as too narrow.", "r²SCAN+U can choose the wrong magnetic order, or give one to a crystal that really has none.", "With a U, an order of the d orbitals can distort a crystal far more than it really does."], "caution": "Some of these results are doubtful; see the notes after them.", "structure": {"cell": {"a": 7.952, "b": 7.956, "c": 5.693, "beta": 134.27}, "sites": [["Mg", "2a", 0, 0, 0], ["Co", "4c", 0.0008, 0.3805, 0.2477], ["Co", "4c", 0.2456, 0.6258, 0.2462], ["O", "4c", 0.0004, 0.1397, 0.2798], ["O", "4c", 0.0001, 0.6187, 0.7841], ["O", "4c", 0.2212, 0.3631, 0.7158], ["O", "4c", 0.2209, 0.3967, 0.2124]], "relaxed_in": "r²SCAN+U (U = 2.3 eV on Co)", "starting_structure": "a calculated one from the Alexandria database"}, "values": {"neel_temperature_K": 11, "mean_field_temperature_K": 15, "curie_weiss_temperature_K": -12, "model_keeps_the_order": true, "magnon_bandwidth_meV": 9.1, "fastest_magnon_speed_km_per_s": 3.4, "slowest_magnon_speed_km_per_s": 1.6, "mean_spins_with_what_they_induce_μB": {"Co2": 1.0}, "chief_couplings": [{"pair": "Co2–Co2", "distance_Å": 2.8, "neighbours": 1, "spins": "opposed", "J_meV": -1.0}, {"pair": "Co2–Co2", "distance_Å": 2.9, "neighbours": 1, "spins": "opposed", "J_meV": -0.76}, {"pair": "Co2–Co2", "distance_Å": 4.89, "neighbours": 2, "spins": "parallel", "J_meV": 0.26}, {"pair": "Co2–Co2", "distance_Å": 5.62, "neighbours": 2, "spins": "opposed", "J_meV": -0.72}, {"pair": "Co2–Co2", "distance_Å": 5.62, "neighbours": 2, "spins": "opposed", "J_meV": -0.13}, {"pair": "Co2–Co2", "distance_Å": 5.7, "neighbours": 2, "spins": "parallel", "J_meV": -0.06}, {"pair": "Co2–Co2", "distance_Å": 5.7, "neighbours": 2, "spins": "opposed", "J_meV": -0.03}]}, "ground_state": {"method": "r²SCAN+U", "program": "dft", "energy_above_hull_meV_per_atom": 94, "magnetic_order": "antiferromagnetic"}, "notes_on_the_results": {"notes": ["They are fitted to E = −Σ J e·e over pairs of unit vectors, so a positive J favours parallel spins. There are 14 couplings, out to 7.5 Å, which take in those of longer bonds. Of the couplings, 7 are too small to tell from none, and taken as none. The fit has no separate term for 2 bonds within that reach, the shortest at 6.41 Å, so their couplings are either missing or taken in by others. The fit misses the energies by 0.03 meV per spin, where those energies span 3.5 meV per spin. With only 7 of the couplings it misses by 0.06, so the others may be standing in for something else, and the results are rough.", "All of one atom's couplings add up to: Co2 +3.92 meV. In such a sum each counts as positive where it favours this order. In the model, parallel spins lie 3.5 meV per spin above this order, with the structure held.", "In the model this order is stable against every small turn, so no spiral, canting or other order lies lower.", "The remaining notes are on the crystal's structure and ground state.", "The crystal's relaxation began in space group F-43m with 13 atoms in the primitive cell, and didn't keep that symmetry."]}, "run_times": {"this_property": ["r²SCAN+U single point, 3 runs (26 atoms, 36 k-points, spin-polarised): 35 to 51 s each on 4 vCPUs (AMD EPYC), summing to 2.2 min.", "r²SCAN+U single point, 22 runs (spin-polarised): from 22 s (26 atoms, 36 k-points) to 52 s (52 atoms, 16 k-points) on 16 vCPUs, summing to 14 min.", "UppASD, classical Heisenberg Monte Carlo temperature scan with the model's ground state and spin waves (4 spins and 24 couplings per cell, supercells of some thousands of spins): 15 s on 16 vCPUs (Intel Xeon).", "Together these used 3.9 vCPU-hours."]}}